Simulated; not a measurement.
{"formula": "UI3Br", "space_group": "Cmcm", "property": "band gap", "method": {"name": "HSE06, without phonons or spin–orbit coupling", "program": "dft", "known_error": "We have no test on such magnets, and in our tests on four magnetic dioxides of actinides HSE06 missed the measured gap by 0.3 eV on average."}, "notes": ["Whether the gap is direct is judged in the zone of the magnetic cell, which is twice as large as the crystal's primitive cell and folds its bands.", "HSE06 with spin–orbit coupling isn't set up here for magnets.", "Spin–orbit coupling, which is left out, splits a partly filled f shell, and may change this gap markedly.", "The remaining notes are on the crystal's structure and ground state.", "A partly filled 5f shell has several states in r²SCAN, and a calculation can end in one that is up to 0.1 eV per atom above the lowest, with another gap and another ranking of the magnetic orders.", "The ground state's moments on uranium are the spins alone, without the orbital moments that spin–orbit coupling brings. The real moments on uranium, and their order, may be quite different, or they may vanish.", "r²SCAN puts the filled 5f levels of uranium too high and the empty ones too low, so the real gap may be much wider than r²SCAN's, as it was by 1.5 to 2 eV in our tests of three dioxides.", "r²SCAN+rVV10 can choose the wrong magnetic order, or give one to a crystal that really has none."], "caution": "The crystal's structure or ground state is in some doubt; see the notes after the results.", "structure": {"cell": {"a": 4.413, "b": 17.72, "c": 11.099}, "sites": [["U", "4c", 0, 0.118, 0.25], ["I", "4c", 0, 0.954, 0.25], ["I", "8f", 0, 0.3819, 0.5553], ["Br", "4c", 0, 0.2678, 0.25]], "relaxed_in": "r²SCAN+rVV10", "starting_structure": "a calculated one from the Alexandria database"}, "values": {"band_gap_eV": 2.49, "gap_type": "indirect", "least_direct_gap_eV": 2.66, "band_gap_with_spin_orbit_eV": null}, "ground_state": {"method": "r²SCAN+rVV10", "program": "dft", "energy_above_hull_meV_per_atom": 23, "band_gap_eV": 0.9, "band_gap_with_spin_orbit_eV": 0.72, "magnetic_order": "antiferromagnetic"}, "notes_on_the_results": {"notes": ["The remaining notes are on the crystal's structure and ground state.", "In its magnetic order, a distortion shifts atoms by up to 0.01 Å, which is averaged out in the structure that is given.", "The ground state's band edges weren't searched for again with spin–orbit coupling, so its gap with that may be too wide."]}, "run_times": {"this_property": ["HSE06 single point with band energies, with its SCF unconverged (20 atoms, 12 k-points, bands at 4 k-points, spin-polarised): 3.4 min on 32 vCPUs (Intel Xeon).", "HSE06 single point with band energies, 2 runs (20 atoms, 12 k-points, bands at 4 k-points, spin-polarised): 16 to 36 min each on 32 vCPUs (Intel Xeon).", "PBEsol+U single point, 2 runs (20 atoms, 5 k-points, spin-polarised): 72 s to 2.2 min each on 4 vCPUs (Intel Xeon).", "PBEsol+U single point (20 atoms, 5 k-points, spin-polarised): 2.1 min on 16 vCPUs (Intel Xeon).", "PBEsol+U search for the lowest filling of the orbitals (20 atoms, 5 k-points, spin-polarised, light settings): 18 min on 4 vCPUs (Intel Xeon).", "Together these used 32 vCPU-hours."]}}